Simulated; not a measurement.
{"molecule": "Co(CO)2", "what": "How dicarbonylcobalt ionises, takes up an electron and breaks into ions, in the gas", "formula": "C2CoO2", "ligands": {"CO": "carbonyl"}, "about": "Each species is calculated as one molecule in vacuum, in its lowest form found. Molecules are chosen to fill series, and some have never been made.", "series": ["The ions of M(CO)2, in the gas", "The ions of CoL2 (L neutral), in the gas", "The ions of Co(CO)ₙ, in the gas", "Ions by the loss of CO from M(CO)2, in the gas", "Ions by the loss of L from CoL2 (L neutral), in the gas", "Ions by the loss of CO from Co(CO)ₙ, in the gas"], "method": {"program": "PySCF 2.15.1, with density fitting. Our own code converges most of its orbitals, by direct minimisation, moves the atoms, and does some of its sums in a faster order.", "structures": "Relaxed in ωB97X-D3(BJ) and def2-TZVP (def2-SVP on C and H past 12 atoms), with core potentials beyond Kr, and with diffuse s and p functions for an anion. Differences of its forces gave the harmonic vibrations. Hirshfeld's charges and spins rest on spherical, spin-restricted Hartree–Fock atoms in their ground configurations, with fractional fillings.", "search": "A neutral's shapes, conformers and spins were searched with the learned potential OrbMol-v2, and then with DFT. Each ion was relaxed in its likely spins, first in def2-SVP, from the neutral's structure, from forms that the potential proposed and, with up to 8 atoms, from stretched and bent ones. It's the lowest form that any start reached, even if its bonds changed. Other isomers weren't searched for, and may lie lower.", "energies": "Differences of single points on those structures, with all electrons and scalar relativity (X2C), in x2c-TZVPPall with diffuse s, p and d functions (on H, x2c-TZVPall with a diffuse s). Each electronic state is the lowest found in ωB97X-D3(BJ), and the other methods start from it. Open shells are unrestricted, and so is a singlet where that was found to lower it. The main method is ωB97M-V, whose VV10 term is added after convergence, and B2GP-PLYP is a double hybrid. Each species has the spin that is lowest in ωB97M-V, unless all three other functionals put another lower. PBE0, and r²SCAN more so, tend to spread a hole or an extra electron too widely, which makes such ions too stable. An anion counts only if it holds its electron, in ωB97M-V and at its own structure, since the energy of one that doesn't depends on the basis.", "CCSD(T)": "On BHandHLYP's determinant of the same state, in x2c-QZVPPall with diffuse s to f functions (on H, x2c-TZVPPall with diffuse s and p). The empty orbitals are cut to the natural ones with fillings over about 10⁻⁴, and MP2 adds the rest. The valence is correlated, with the outer core of groups 1 to 12 and the filled d shell of groups 13 and 14. It isn't extrapolated to a complete basis.", "shared_terms": "Every method's value includes the same spin–orbit shift, from two-component X2C with Boettger's screening, in a split-valence basis, with 30% exact and 70% non-collinear Slater exchange, whose spin part is scaled where a transition metal's spin would otherwise change. In tests that scaling itself lowered a state by up to 0.14 eV (2% of an ionisation energy), and which states had it isn't recorded. The shift can also miss much of a degenerate level's lowering, which matters most in small radicals of heavy metals. Adiabatic values and thresholds are for 0 K, with the same unscaled zero-point energies. Vertical ones have none. An affinity is positive where the anion lies below the neutral.", "neutrals_whose_search_was_refined_in_PBE0-D3(BJ)_in_dft": ["Co(CO)2", "CO"]}, "checks_against_measurements": ["On 24 measured vertical ionisation energies of transition metals' compounds (d⁰ and d¹⁰ halides and oxides, metallocenes and two carbonyls), ωB97M-V is off by a mean of 0.22 eV (2.3%), which passes the limit of 5% that was set beforehand, as do its trends. Its mean signed error is -0.7%, and its largest is 0.64 eV. Its differences between related molecules are 32% off, and 27 of the 30 that are clearly not zero have the right sign. The other methods' mean errors are PBE0-D3(BJ) 3.5% on 24, r²SCAN-D4 4.2% on 24, B2GP-PLYP-D3(BJ) 4.2% on 24, CCSD(T) 1.6% on 16.", "On 23 measured adiabatic ionisation energies of transition metals' compounds (small oxides, carbonyls, Cp compounds and three monofluorides), ωB97M-V is off by a mean of 0.22 eV (2.9%), which passes the limit of 5% that was set beforehand, as do its trends. Its mean signed error is -1.8%, and its largest is 0.68 eV. Its differences between related molecules are 16% off, and 37 of the 38 that are clearly not zero have the right sign. The other methods' mean errors are PBE0-D3(BJ) 2.4% on 23, r²SCAN-D4 2.7% on 23, B2GP-PLYP-D3(BJ) 7.1% on 23, CCSD(T) 1.7% on 14.", "On 36 measured adiabatic electron affinities of transition metals' compounds (mostly oxides and carbonyls, with only two halides), ωB97M-V is off by a mean of 0.20 eV (9.8%), which passes the limit of 12% that was set beforehand, as do its trends. It had no case like this one, so this counts as unchecked.", "On 14 measured vertical detachment energies (two thirds of them of metal halides' closed-shell anions), ωB97M-V is off by a mean of 0.13 eV (2.7%), but that is too few to judge. It gave no value for 1 more. Its mean signed error is -2.0%, and its largest is 0.22 eV. Its differences between related molecules are 17% off, and 5 of the 5 that are clearly not zero have the right sign. The other methods' mean errors are PBE0-D3(BJ) 11.1% on 14, r²SCAN-D4 15.0% on 14, B2GP-PLYP-D3(BJ) 5.4% on 14, CCSD(T) 1.2% on 14.", "On 16 measured thresholds of dissociative ionisation (of halomethanes, three hydrides and three carbonyls), ωB97M-V is off by a mean of 0.25 eV (2.1%), which passes the limit of 3% that was set beforehand, as do its trends. It had no case like this one, so this counts as unchecked.", "Vertical affinities and the other thresholds have no check of their own."], "check_of_the_search": "120 of these molecules, of up to 25 atoms, were drawn at random and calculated again from other starts, with twice the search. Of 63 main-group ones, 59 kept their ionisation energies and adiabatic affinity within 0.05 eV (about 0.5% of an ionisation energy), and in 1 a value changed by over 0.2 eV or only one search found the ion. Of 57 with a transition metal, 54 kept their ionisation energies and adiabatic affinity within 0.05 eV (about 0.5% of an ionisation energy), and in none a value changed by over 0.2 eV or only one search found the ion.", "check_in_a_second_code": "Psi4 1.11 repeated ωB97M-V's single points for 56 small molecules drawn at random, from its own first guess and with no search for the electronic state. Of 99 adiabatic ionisation energies and affinities, 88 agree within 0.02 eV (about 0.2% of an ionisation energy, or 1% of an affinity), and 9 differ by over 0.1 eV. In 8 of those Psi4's total energies are the higher, as they would be if it stopped in a higher state. The median difference is 0.3 meV. ", "doubts": ["Some of these results are doubtful; see the notes after them."], "ionisation": {"vertical_ionisation_energy": {"eV": {"ωB97M-V": 6.95, "PBE0-D3(BJ)": 7.03, "r²SCAN-D4": 7.37, "B2GP-PLYP-D3(BJ)": 7.9, "CCSD(T)": 7.28}, "agreement": "They agree on its sign, and span 0.95 eV (14% of ωB97M-V's).", "of_which_eV": {"spin–orbit": 0.0}}, "adiabatic_ionisation_energy": {"eV": {"ωB97M-V": 6.65, "PBE0-D3(BJ)": 6.86, "r²SCAN-D4": 7.34, "B2GP-PLYP-D3(BJ)": 7.75, "CCSD(T)": 7.15}, "agreement": "They agree on its sign, and span 1.10 eV (17% of ωB97M-V's).", "of_which_eV": {"zero-point": 0.01, "spin–orbit": 0.0}}, "the_ion's_relaxation_from_the_neutral's_structure_in_ωB97M-V_eV": -0.31, "the_orbital_that_is_emptied_in_ωB97M-V": {"percent_on": {"Co 3d": 66, "Co 4s": 33}, "rms_radius_Å": 1.2, "without_that_electron_it_is_a": "triplet"}}, "attachment": {"vertical_electron_affinity": {"eV": {"ωB97M-V": 0.54, "PBE0-D3(BJ)": 0.71, "r²SCAN-D4": 0.83, "B2GP-PLYP-D3(BJ)": -0.65, "CCSD(T)": 0.43}, "agreement": "They disagree on its sign, and span 1.48 eV (274% of ωB97M-V's).", "of_which_eV": {"spin–orbit": -0.01}}, "adiabatic_electron_affinity": {"eV": {"ωB97M-V": 0.69, "PBE0-D3(BJ)": 0.88, "r²SCAN-D4": 1.04, "B2GP-PLYP-D3(BJ)": -0.46, "CCSD(T)": 0.63}, "agreement": "They disagree on its sign, and span 1.50 eV (217% of ωB97M-V's).", "of_which_eV": {"zero-point": 0.01, "spin–orbit": 0.0}}, "anion's_vertical_detachment_energy": {"eV": {"ωB97M-V": 0.84, "PBE0-D3(BJ)": 1.0, "r²SCAN-D4": 1.09, "B2GP-PLYP-D3(BJ)": -0.36, "CCSD(T)": 0.69}, "agreement": "They disagree on its sign, and span 1.45 eV (173% of ωB97M-V's).", "of_which_eV": {"spin–orbit": 0.0}}, "the_ion's_relaxation_from_the_neutral's_structure_in_ωB97M-V_eV": -0.13, "the_extra_electron's_orbital_in_the_relaxed_anion_in_ωB97M-V": {"percent_on": {"C 2p": 65, "O 2p": 22, "beyond the free atoms' filled and partly filled shells": 13}, "rms_radius_Å": 2.4, "note": "One of the two states is a broken-symmetry singlet, which can make this orbital too local.", "without_that_electron_it_is_a": "doublet"}}, "breaking": {"a_threshold_is": "The least energy that an electron has to bring, for two parts at rest in their lowest forms. An ion can appear later than that, since no barrier or rate of breaking is calculated, and attachment happens only at the molecule's resonances, which aren't calculated either. A negative threshold means that the step gives out energy. To break a bond into neutrals or an ion pair, an electron usually has to excite the molecule first, which can take several eV more than the energy given. Only the breaks that are listed were calculated, and another, such as one within a ligand or the loss of H2 or HX, may need less.", "breaks": [{"parts": [{"species": "Co(CO)", "name": "carbonylcobalt", "spins": {"Co(CO)": "doublet", "Co(CO)⁺": "triplet", "Co(CO)⁻": "triplet"}, "in_ωB97M-V_eV": {"adiabatic ionisation energy": 6.61, "adiabatic electron affinity": 0.61}}, {"species": "CO", "name": "carbon monoxide", "spins": {"CO": "singlet", "CO⁺": "doublet"}, "in_ωB97M-V_eV": {"adiabatic ionisation energy": 14.21}, "notes": ["No form of CO⁻ was found that holds its electron and lies less than 1 eV above CO, in ωB97X-D3(BJ) and without zero-point energy."]}], "thresholds": [{"bond dissociation energy at 0 K": "Co(CO)2 → Co(CO) + CO", "eV": {"ωB97M-V": 1.59, "PBE0-D3(BJ)": 1.82, "r²SCAN-D4": 2.05, "B2GP-PLYP-D3(BJ)": 2.83, "CCSD(T)": 1.94}, "agreement": "They agree on its sign, and span 1.24 eV (78% of ωB97M-V's).", "of_which_eV": {"zero-point": -0.07, "spin–orbit": 0.0}}, {"dissociative ionisation": "e⁻ + Co(CO)2 → Co(CO)⁺ + CO + 2 e⁻", "eV": {"ωB97M-V": 8.21, "PBE0-D3(BJ)": 8.61, "r²SCAN-D4": 9.32, "B2GP-PLYP-D3(BJ)": 9.48, "CCSD(T)": 8.88}, "agreement": "They agree on its sign, and span 1.27 eV (15% of ωB97M-V's).", "of_which_eV": {"zero-point": -0.07, "spin–orbit": 0.0}, "dissociation_energy_of_Co(CO)2⁺_into_these_in_ωB97M-V_eV": 1.56}, {"dissociative ionisation": "e⁻ + Co(CO)2 → Co(CO) + CO⁺ + 2 e⁻", "eV": {"ωB97M-V": 15.81, "PBE0-D3(BJ)": 15.8, "r²SCAN-D4": 15.88, "B2GP-PLYP-D3(BJ)": 16.85, "CCSD(T)": 15.94}, "agreement": "They agree on its sign, and span 1.05 eV (7% of ωB97M-V's).", "of_which_eV": {"zero-point": -0.07, "spin–orbit": 0.0}, "dissociation_energy_of_Co(CO)2⁺_into_these_in_ωB97M-V_eV": 9.15}, {"dissociative attachment": "e⁻ + Co(CO)2 → Co(CO)⁻ + CO", "eV": {"ωB97M-V": 0.98, "PBE0-D3(BJ)": 1.01, "r²SCAN-D4": 1.05, "B2GP-PLYP-D3(BJ)": 2.02, "CCSD(T)": 0.97}, "agreement": "They agree on its sign, and span 1.05 eV (107% of ωB97M-V's).", "of_which_eV": {"zero-point": -0.09, "spin–orbit": 0.0}, "dissociation_energy_of_Co(CO)2⁻_into_these_in_ωB97M-V_eV": 1.67}, {"ion pair": "e⁻ + Co(CO)2 → Co(CO)⁻ + CO⁺ + e⁻", "eV": {"ωB97M-V": 15.19, "PBE0-D3(BJ)": 14.99, "r²SCAN-D4": 14.88, "B2GP-PLYP-D3(BJ)": 16.05, "CCSD(T)": 14.97}, "agreement": "They agree on its sign, and span 1.17 eV (8% of ωB97M-V's).", "of_which_eV": {"zero-point": -0.08, "spin–orbit": 0.0}}]}], "notes": ["In ωB97M-V the lowest dissociative ionisation here is e⁻ + Co(CO)2 → Co(CO)⁺ + CO + 2 e⁻, at 8.21 eV. It's the lowest in the other methods too."]}, "structures": [{"species": "Co(CO)2", "spin": "doublet", "⟨S²⟩_in_ωB97M-V": 0.78, "in_ωB97X-D3(BJ)": {"parts": [{"part": "Co", "count": 1, "Hirshfeld_charge_e": -0.01, "Hirshfeld_spin": 1.11}, {"part": "CO", "count": 2, "distances_Å": {"Co–C": 1.803}, "Hirshfeld_charge_e": 0.0, "Hirshfeld_spin": -0.06}], "angles_degrees": {"C–Co–C": [180]}, "zero_point_energy_eV": 0.414, "harmonic_wavenumbers_cm⁻¹": "48 48 312 312 374 374 433 462 2104 2212", "atoms_Å": "Co 0.000 0.000 0.000; C -1.009 -1.444 -0.385; O -1.644 -2.354 -0.628; C 1.008 1.444 0.387; O 1.643 2.354 0.631"}}, {"species": "Co(CO)2⁺", "spin": "triplet", "⟨S²⟩_in_ωB97M-V": 2.01, "spins_relaxed": ["singlet", "triplet"], "starts_relaxed": {"by the learned potential": 20, "by DFT": 8}, "in_ωB97X-D3(BJ)": {"parts": [{"part": "Co", "count": 1, "Hirshfeld_charge_e": 0.5, "Hirshfeld_spin": 2.0}, {"part": "CO", "count": 2, "distances_Å": {"Co–C": 1.951}, "Hirshfeld_charge_e": 0.25, "Hirshfeld_spin": 0.0}], "angles_degrees": {"C–Co–C": [180]}, "zero_point_energy_eV": 0.426, "harmonic_wavenumbers_cm⁻¹": "74 74 292 293 318 362 407 408 2302 2337", "atoms_Å": "Co 0.000 0.000 0.000; C -1.088 -1.569 -0.401; O -1.711 -2.467 -0.633; C 1.089 1.568 0.405; O 1.712 2.465 0.636"}}, {"species": "Co(CO)2⁻", "spin": "singlet", "⟨S²⟩_in_ωB97M-V": 1.2, "spins_relaxed": ["singlet", "triplet"], "electronic_energies_of_other_low_spins_over_this_one_eV": {"triplet": {"ωB97M-V": 0.16, "PBE0-D3(BJ)": 0.12, "r²SCAN-D4": 0.06, "B2GP-PLYP-D3(BJ)": -0.11}}, "starts_relaxed": {"by the learned potential": 24, "by DFT": 8}, "in_ωB97X-D3(BJ)": {"parts": [{"part": "Co", "count": 1, "Hirshfeld_charge_e": -0.25, "Hirshfeld_spin": 1.05}, {"part": "CO", "count": 2, "distances_Å": {"Co–C": 1.78}, "Hirshfeld_charge_e": -0.38, "Hirshfeld_spin": -0.52}], "angles_degrees": {"C–Co–C": [180]}, "zero_point_energy_eV": 0.4, "harmonic_wavenumbers_cm⁻¹": "53 82 324 390 416 444 446 449 1895 1951", "atoms_Å": "Co 0.000 0.000 0.000; C -0.990 -1.434 -0.362; O -1.641 -2.380 -0.601; C 0.989 1.435 0.364; O 1.641 2.381 0.604"}}], "notes_on_the_results": {"doubts": ["ωB97M-V is 0.67 eV from CCSD(T) for e⁻ + Co(CO)2 → Co(CO)⁺ + CO + 2 e⁻ (and over 0.35 eV for the adiabatic ionisation energy), so the main value is unsure.", "CCSD(T) is unsure, since its triples move it by 1.09 eV for e⁻ + Co(CO)2 → Co(CO)⁺ + CO + 2 e⁻ (and over 0.6 eV for the vertical ionisation energy and the adiabatic ionisation energy).", "The double hybrid lies 1.20 eV outside the other functionals' range for the anion's vertical detachment energy (and over 0.6 eV for the adiabatic electron affinity, the vertical electron affinity and 4 thresholds). Either side may be wrong, as where one determinant describes a species badly.", "In the reference determinant of B2GP-PLYP-D3(BJ), Co(CO)2 is a mixture of spins (⟨S²⟩ is 0.92, against 0.75 for a pure doublet), which makes B2GP-PLYP-D3(BJ) less sure.", "The methods disagree on the spin of Co(CO)2⁻: the triplet is lower in B2GP-PLYP-D3(BJ), by up to 0.11 eV. The relaxed Co(CO)2⁻ is taken as the singlet in every method.", "In ωB97M-V, Co(CO)2⁻ is a mixture of spins (⟨S²⟩ is 1.20, against 0.00 for a pure singlet), and no energy is corrected for that.", "In ωB97M-V, Co(CO) is a mixture of spins (⟨S²⟩ is 0.99, against 0.75 for a pure doublet), and no energy is corrected for that.", "In ωB97M-V, Co(CO)⁻ is a mixture of spins (⟨S²⟩ is 2.25, against 2.00 for a pure triplet), and no energy is corrected for that.", "In ωB97M-V, Co(CO)2⁻ at the neutral's structure is a mixture of spins (⟨S²⟩ is 1.18, against 0.00 for a pure singlet), and no energy is corrected for that.", "In the reference determinant of B2GP-PLYP-D3(BJ), Co(CO)2 at the anion's structure is a mixture of spins (⟨S²⟩ is 0.94, against 0.75 for a pure doublet), which makes B2GP-PLYP-D3(BJ) less sure."]}, "run_times": ["ωB97X-D3(BJ) relaxations of a neutral species, with its vibrations, and its single points in four functionals and with spin–orbit coupling, and its ions at that structure, its Hartree–Fock orbitals and its dipole in small fields, in PySCF, 3 runs (2 to 5 atoms): 21 to 530 s each on 4 vCPUs (AMD EPYC).", "CCSD(T) in a quadruple-zeta basis, in PySCF, 6 runs (5 atoms): 399 to 913 s each on 16 vCPUs (AMD EPYC).", "search over the ions' shapes, conformers and spins, with the learned potential OrbMol-v2, 2 runs (3 to 5 atoms): 14 to 20 s each on 4 vCPUs (AMD EPYC).", "ωB97X-D3(BJ) relaxations of a cation, with its vibrations, and its single points in four functionals and with spin–orbit coupling, in PySCF, 3 runs (2 to 5 atoms): 26 to 558 s each on 4 vCPUs (AMD EPYC).", "ωB97X-D3(BJ) relaxations of an anion, with its vibrations, and its single points in four functionals and with spin–orbit coupling, in PySCF, 2 runs (3 to 5 atoms): 379 to 952 s each on 4 vCPUs (AMD EPYC).", "search over shapes, conformers and spins, with the learned potential OrbMol-v2 (3 atoms): 10 s on 4 vCPUs (AMD EPYC).", "CCSD(T) in a quadruple-zeta basis, in PySCF, 6 runs (3 atoms): 70 to 193 s each on 8 vCPUs (AMD EPYC).", "CCSD(T) in a quadruple-zeta basis, in PySCF, 2 runs (2 atoms): 7 to 11 s each on 4 vCPUs (AMD EPYC).", "ωB97X-D3(BJ) relaxations of an anion, in PySCF (2 atoms): 14 s on 4 vCPUs (AMD EPYC).", "a repeat of two charges' ωB97M-V single points, for the orbital between them, in PySCF, 2 runs (5 atoms): 89 to 116 s each on 4 vCPUs (AMD EPYC)."]}